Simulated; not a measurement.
{"formula": "MgAl2H8", "space_group": "P-3m1", "property": "Seebeck coefficient against doping and temperature", "of": {"carriers": "holes"}, "method": {"name": "Boltzmann equation at a constant relaxation time, on r²SCAN's bands with spin–orbit coupling and without rVV10", "program": "The DFT code and BoltzTraP2 26.3.1", "known_error": "In our only tests with gaps over 1 eV in r²SCAN, on three oxides and TiCoSb, whose gaps reach 2.2 eV, it fell short of all 14 measured coefficients, typically by a third."}, "notes": ["BoltzTraP2 interpolated the bands from 161 k-points that symmetry leaves distinct, and misses further points near the edges by about 3 meV.", "Each mass is that of one parabolic band with as many holes and the same conductivity or Seebeck coefficient.", "The values without an axis are for grains of all orientations side by side.", "While one sign of carrier conducts, the coefficient depends on how the relaxation time changes with energy, and not on its length. The second set of values has scattering in proportion to the density of states, which in doped crystals missed measurements by more, nearly always falling short, and sometimes had the wrong sign.", "Doping only moves the Fermi level in the static crystal's bands, which is crude at 10²¹ per cm³. Phonon drag and polarons are left out, and whether the crystal can be so doped or so heated isn't calculated.", "The remaining notes are on the crystal's structure and ground state.", "The gap in r²SCAN+rVV10 is typically 20 to 30% too narrow, by our tests."], "caution": "Some of these results are doubtful; see the notes after them.", "structure": {"cell": {"a": 5.203, "c": 5.719}, "sites": [["Mg", "1a", 0, 0, 0], ["Al", "2d", "1/3", "2/3", 0.3024], ["H", "2d", "1/3", "2/3", 0.582], ["H", "6i", 0.1675, 0.8325, 0.1959]], "relaxed_in": "r²SCAN+rVV10", "starting_structure": "a calculated one from the Materials Project"}, "values": {"net_doping_per_cm3": [1e+18, 1e+19, 1e+20, 1e+21], "seebeck_coefficient_microvolt_per_K": {"300 K": [697, 499, 303, 132], "600 K": [792, 593, 396, 206], "900 K": [832, 633, 435, 239]}, "seebeck_coefficient_with_scattering_by_density_of_states_microvolt_per_K": {"300 K": [645, 447, 251, 75], "600 K": [731, 532, 335, 151], "900 K": [785, 587, 390, 199]}, "seebeck_coefficient_by_axis_microvolt_per_K": {"a": {"300 K": [696, 498, 301, 129], "600 K": [787, 589, 391, 201], "900 K": [827, 629, 431, 234]}, "c": {"300 K": [702, 504, 309, 143], "600 K": [804, 606, 408, 218], "900 K": [843, 645, 447, 250]}}, "conductivity_over_relaxation_time_1e18_per_ohm_m_s": {"300 K": [0.018, 0.18, 1.8, 18], "600 K": [0.017, 0.17, 1.7, 17], "900 K": [0.015, 0.15, 1.5, 15]}, "conductivity_over_relaxation_time_by_axis_1e18_per_ohm_m_s": {"a": {"300 K": [0.02, 0.2, 2.1, 20], "600 K": [0.019, 0.19, 1.9, 18], "900 K": [0.017, 0.17, 1.7, 16]}, "c": {"300 K": [0.013, 0.13, 1.3, 14], "600 K": [0.014, 0.14, 1.4, 14], "900 K": [0.013, 0.13, 1.3, 13]}}, "fermi_level_below_the_valence_band_top_eV": {"300 K": [-0.15, -0.09, -0.02, 0.07], "600 K": [-0.35, -0.23, -0.11, 0.03], "900 K": [-0.57, -0.39, -0.21, -0.02]}, "conductivity_mass_in_electron_masses": {"300 K": [1.6, 1.6, 1.6, 1.5], "600 K": [1.6, 1.6, 1.6, 1.7], "900 K": [1.8, 1.8, 1.8, 1.9]}, "seebeck_mass_in_electron_masses": {"300 K": [4.9, 4.9, 4.8, 5.1], "600 K": [5.0, 5.0, 5.0, 5.1], "900 K": [4.6, 4.6, 4.6, 4.5]}, "highest_power_factor_over_relaxation_time_1e10_W_per_m_K2_s": {"300 K": 32, "600 K": 71, "900 K": 85}, "doping_at_that_power_factor_per_cm3": {"300 K": 1e+21, "600 K": 1e+21, "900 K": 1e+21}, "seebeck_coefficient_at_that_power_factor_microvolt_per_K": {"300 K": 132, "600 K": 206, "900 K": 239}, "gap_of_these_bands_eV": 5.2}, "ground_state": {"method": "r²SCAN+rVV10", "program": "dft", "energy_above_hull_meV_per_atom": 56, "magnetic_order": "none"}, "notes_on_the_results": {"notes": ["The bands have a gap of 5.20 eV, against a gap of 5.19 eV without spin–orbit coupling.", "Within 0.3 eV of their top, the valence bands have maxima at H (2 valleys, shared by 2 bands) and at a point near k = (0.24, 0, 0.17) (6 valleys, 0.12 eV lower). Here k is in the reciprocal axes of the conventional cell. Valleys with a barrier of under 15 meV between them count as one.", "The highest power factor is sought among the dopings of 10¹⁷ to 10²¹ per cm³ that give the coefficient the carriers' own sign, and leave the Fermi level within 0.5 eV of the gap. At 300, 600 and 900 K it is still rising at one of those limits."]}, "run_times": {"this_property": ["r²SCAN single point, 2 runs (11 atoms): 5 s (100 k-points) and 7 s (336 k-points) on 4 vCPUs (AMD EPYC).", "r²SCAN single point with band energies, 4 runs (11 atoms, 100 k-points): from 6 s (bands at 35 k-points) to 7 s (bands at 21 k-points) on 4 vCPUs (AMD EPYC), summing to 27 s.", "r²SCAN+SOC single point with band energies, 3 runs (11 atoms, 100 k-points): from 5 s (bands at 8 k-points) to 11 s (bands at 42 k-points) on 16 vCPUs, summing to 23 s.", "BoltzTraP2, band interpolation and Boltzmann transport (11 atoms, 10 bands, 161 irreducible k-points): 7 s on 4 vCPUs (Intel Xeon).", "BoltzTraP2, band interpolation and search for valleys (11 atoms, 10 bands, 161 irreducible k-points): 3 s on 4 vCPUs (Intel Xeon).", "Together these used 9.4 vCPU-minutes."]}}